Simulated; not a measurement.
{"formula": "Al2O3", "space_group": "R-3c", "property": "point defect", "of": {"defect": "Mn on Al's site"}, "method": {"name": "DD-RSH-CAM supercell at one k-point, with the atoms relaxed from where r²SCAN left them after a search in PBEsol, and corrected for its size, with r²SCAN's changes of energy in a larger supercell of 190 atoms", "program": "VASP 6.6.1, with our DFT code for the band gap and the permittivities, and pydefect 0.10.1 for the correction", "known_error": "Only four levels of V to Ni in semiconductors were checked, which were 0.5 eV from measured ones on average and up to 1.2; those tests had no larger supercell and no relaxation in the hybrid. This method failed a later check on 3d metals on a host atom's site, though it would have passed without the cases in Ge. It missed 4 of 13 measured levels, and we allowed at most a fifth. With each missed one put at a band edge, it was off by 27% of the gap on average, and a guess of mid-gap by 28%. That leaves out 32 more, which it hadn't settled or hadn't been run for. Of the 8 in hosts other than Ge it missed 1, and was off by 19%, against that guess's 23%."}, "notes": ["Charges from +4 to −2 were calculated, in a supercell of 80 atoms whose images lie 9.5 Å apart. There, at one mean-value k-point, away from Γ, VASP relaxed 44 defect structures with PBEsol, and then, with r²SCAN, the best at each charge that the defect held. A relaxation stops, often at its first step in the second functional, once it is predicted to gain under 4 meV more in the first or 8 meV in the second, and that gain is counted. One that runs out of steps may have up to 50 meV left. The size correction (after Kumagai and Oba) uses a static permittivity of 9.3 to 11.3 by axis.", "Where Mn has a partly filled d or f shell, its levels are less sure, since its starting structures and spins come from semilocal functionals, and a hybrid too can misplace such a shell.", "Only the nearest neighbours are listed, so longer bonds may be left out.", "In our tests on nine oxides of Zn, Cd or main-group metals, DD-RSH-CAM's gap was always wider than the measured one, by 0.7 eV on average. So this gap may be too wide, and levels may lie nearer one edge or both than is given.", "The remaining notes are on the crystal's structure and ground state.", "The gap in r²SCAN is typically 20 to 30% too narrow, by our tests."], "caution": "Some of these results are doubtful; see the notes after them.", "values": {"host_band_gap_eV": 10.05, "stable_charges": null, "transition_levels": [{"charges": "+4/+1", "above_valence_band_eV": null, "below_conduction_band_eV": null}, {"charges": "+1/0", "above_valence_band_eV": null, "below_conduction_band_eV": null}, {"charges": "0/-1", "above_valence_band_eV": null, "below_conduction_band_eV": null}]}, "structure": {"cell": {"a": 4.759, "c": 12.995}, "sites": [["Al", "12c", 0, 0, 0.1481], ["O", "18e", 0.3064, 0, 0.25]], "relaxed_in": "r²SCAN", "starting_structure": "a measured one from the Crystallography Open Database"}, "ground_state": {"method": "r²SCAN", "program": "our DFT code", "energy_above_hull_meV_per_atom": 0, "magnetic_order": "none"}, "notes_on_the_results": {"notes": ["VASP then relaxed the perfect cell and six of the defect's structures in DD-RSH-CAM, on the same lattice. The perfect cell's atoms hardly moved. The valence-band top is the perfect cell's highest level, moved by r²SCAN's step from its k-point to the true top. The gap of 10.05 eV is DD-RSH-CAM's by our DFT code on r²SCAN's structure, less the 0.01 eV by which relaxing narrowed it at the cell's k-point. DD-RSH-CAM's share of exact exchange falls from 100% at short range to 33% at long range, which is the inverse of the crystal's electronic permittivity, and is half way between at 0.3 Å.", "With r²SCAN, VASP also relaxed the states that are stable or nearly so in a larger supercell, of 190 atoms whose images lie 12.7 Å apart, and corrected them likewise. That changed their energies by −0.02 eV at +1, −0.01 eV at 0 and −0.06 eV at −1. DD-RSH-CAM wasn't run in that cell, and its energies at those charges are given the same changes.", "As the Fermi level rises through the gap, the defect's charge seems to go from +4 to +1, then 0, then −1. (+4/+1) isn't settled: at a charge of +3, a further electron may well be held like the one before it, but this method can't show by how much. The charge of +1 may not be stable at all, since the state at a charge of +2 may lie lower. (+1/0) isn't settled, and came out 2.87 eV above the valence-band top and 7.18 eV below the conduction-band bottom. (0/−1) isn't settled, and came out 4.50 eV above the valence-band top and 5.56 eV below the conduction-band bottom.", "Counting from the valence-band top, the study from r²SCAN's energies, in HSE06's gap of 8.1 eV, has (+1/0) at 3.30 eV; (0/−1) at 4.27 eV. That puts (+1/0) 4.80 eV and (0/−1) 3.83 eV below HSE06's conduction-band bottom.", "At a charge of +4, with four unpaired electrons and 52% of the atoms' spin on one Mn, it has 6 O at 1.84 to 1.91 Å, where Al had 6 O at 1.86 to 1.97 Å. At a charge of +1, with three unpaired electrons and 91% of the atoms' spin on one Mn, it has 6 O at 1.86 to 1.92 Å, where Al had 6 O at 1.86 to 1.97 Å. At a charge of 0, with four unpaired electrons and 95% of the atoms' spin on one Mn, it has 6 O at 1.88 to 2.10 Å, where Al had 6 O at 1.86 to 1.97 Å. At a charge of −1, with five unpaired electrons and 96% of the atoms' spin on one Mn, it has 6 O at 1.99 to 2.21 Å, where Al had 6 O at 1.86 to 1.97 Å.", "The defect's own relaxation in DD-RSH-CAM gained 2.98 eV at +4, 0.02 eV at +1, 0.02 eV at 0, 0.01 eV at −1 and 0.02 eV at −2.", "The following capture's numbers are only for information, and aren't settled, since its level isn't. At a charge of 0 the defect can capture an electron from the conduction-band bottom, which frees 5.56 eV. The atoms then move, by 1.9 amu^½ Å in mass-weighted distance, and give 1.91 eV to phonons, so the emission peaks at 3.64 eV. Of that relaxation, 0.51 eV is the correction for the cell's size, mostly for the ions' polarisation beyond it. The motion and its forces are only those within the cell. By the forces that set off that motion, the phonons' mean energy is 90 meV, and so the Huang–Rhys factor is 21. That makes the band 0.98 eV wide at half its height in the cold, and 1.01 eV at 300 K. The two states' parabolas cross 1.7 eV up, which is the classical barrier to capture without light. Any error in DD-RSH-CAM's gap passes into these energies.", "These further numbers aren't settled. By DD-RSH-CAM's own states, at +4, +1, 0, −1 and −2, (+4/+1) lies 1.02 eV above the valence-band top.", "The functionals r²SCAN and HSE06 agree that this defect can turn positive (a donor level) or negative (an acceptor level), and that it is stable at a charge of +1, 0 and −1. A level counts here however deep it is, and needn't dope the crystal. Further charges may be stable in r²SCAN. The defect has no settled list of charges in DD-RSH-CAM. Of the levels that can be compared, (+1/0) differs most: r²SCAN and HSE06 put it 41% and 33% of the way up their gaps, and differ by 8% of the gap. Levels that aren't settled in DD-RSH-CAM are left out of this comparison, and the functionals may differ more on those. These results aren't independent: each hybrid starts from r²SCAN's structures and spins and tries no other charge, and r²SCAN takes HSE06's band edges.", "Across a series of dopants on Al's site in this crystal, r²SCAN, HSE06 and DD-RSH-CAM agree on the trend of the levels that all three give as values. Among 5 dopants, 13 pairs of those levels have the same charges and lie at least 5% of the gap apart in some functional, and all three put 13 of these pairs in the same order. That leaves out any level that one of them doesn't settle, on which they may agree less. On whether a dopant can turn positive, negative, both or neither anywhere in the gap, they agree for 6 of the 6 whose stable charges all three give."]}, "run_times": {"this_property": ["Our DFT code, r²SCAN DFPT permittivity and Born charges with their ground state (10 atoms, 100 k-points, further k-points of its own for the field's response): 6 s on 4 vCPUs (AMD EPYC 9R45).", "Our DFT code, RPA@r²SCAN dielectric matrix at one q-point with its ground state (10 atoms, 9 k-points, 763 empty bands, 150 eV screening cutoff): 12 s on 4 vCPUs (Intel Xeon).", "Our DFT code, DD-RSH-CAM single point (10 atoms, 4×4×4 k-mesh): 7 s on 16 vCPUs (AMD EPYC).", "Our DFT code, DD-RSH-CAM's screened stand-in single point with band energies (10 atoms, 4×4×4 k-mesh, bands at 1 k-point): 6 s on 16 vCPUs (AMD EPYC).", "Our DFT code, r²SCAN single point (10 atoms, 100 k-points): 6 s on 4 vCPUs (Intel Xeon).", "Our DFT code, HSE06 single point with band energies (10 atoms, 4×4×4 k-mesh, bands at 1 k-point): 9 s on 16 vCPUs (AMD EPYC).", "Our DFT code, r²SCAN single point with band energies (10 atoms, 6×6×6 k-mesh, bands at 4 k-points): 5 s on 4 vCPUs (Intel Xeon).", "Our DFT code, r²SCAN DFPT Γ-point phonons, permittivity and Born charges with their ground state (10 atoms, 100 k-points, further k-points of its own for the field's response): 9 s on 16 vCPUs (AMD EPYC).", "pydefect, finite-size charge corrections, 52 runs: 1 to 3 s each on 4 vCPUs, summing to 1.9 min.", "Its runs, timed or not, include those on the perfect crystal, and the semilocal search for the defect's structures."]}}